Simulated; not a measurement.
{"formula": "SnSb4Te7", "space_group": "P-3m1", "property": "lattice thermal conductivity", "of": {"temperature_K": 300}, "method": {"name": "the phonons' Boltzmann equation with three-phonon, four-phonon and isotope scattering, and wave-like tunnelling between branches, on forces from r²SCAN+rVV10", "program": "The DFT code, phono3py 4.13 and FourPhonon 1.3, with our own scripts for the force constants", "known_error": "In our test of r²SCAN+rVV10 near 300 K on 14 crystals of layers or chains, and none of molecules, it was typically a factor of 1.4 from the measured value, and mostly too high."}, "notes": ["The crystal is taken as perfectly ordered, and any mixing of its elements on one kind of site, as in a solid solution, would usually lower the conductivity, and greatly if their masses differ widely.", "The conductivity is a mean over directions, for the perfect lattice as it is at 0 K, whether or not that survives to this temperature.", "The strongest bonds set the cubic forces' share, which says little of a loosely held atom.", "The carriers' medians are weighted by the heat that each mode carries, and that of the free path needn't be the product of the other two. These medians follow whichever modes still carry the heat, so more scattering can raise them.", "Branches are counted from the lowest at each wavevector.", "The phonons' mesh has 675 wavevectors, and a listed mode's share of the heat is that of all its equivalent wavevectors together. The modes nearest Γ also stand for the longer waves that the mesh misses, so their shares, and those of the lowest frequencies, depend on the mesh.", "Tunnelling between branches is in the conductivity, and is left out of the shares of the heat and of the medians.", "An element's sites are numbered in the order in which the structure lists them.", "Wavevectors q are in the reciprocal axes of the conventional cell.", "The values leave out spin–orbit coupling.", "The remaining notes are on the crystal's structure and ground state.", "The ground state's two gaps alone don't show whether spin–orbit coupling has inverted the bands.", "Without spin–orbit coupling, a narrow gap in r²SCAN+rVV10 of a compound of Sb, Te, Hg or Tl can be too wide as well as too narrow.", "With spin–orbit coupling a gap in r²SCAN+rVV10 is usually too narrow, unless the bands are inverted, so it needn't be nearer the real one than the gap without."], "caution": "Some of these results are doubtful; see the notes after them.", "values": {"conductivity_W_per_m_K": 1.2, "conductivity_by_axis_W_per_m_K": {"a": 1.6, "b": 1.6, "c": null}, "isotopically_pure_conductivity_W_per_m_K": 1.3, "conductivity_in_100_nm_grains_W_per_m_K": 1.1, "frequency_below_which_heat_is_carried_in_100_nm_grains_cm-1": {"50%": 41, "90%": 114}, "percent_of_heat_by_the_lowest_three_branches_in_100_nm_grains": 34, "lattice_thermal_diffusivity_mm2_per_s": 1.0, "isochoric_heat_capacity_MJ_per_m3_K": 1.25, "heat_carriers": {"median_free_path_nm": 9.0, "median_speed_km_per_s": 1.3, "median_lifetime_ps": 6.9, "percent_of_heat_capacity_that_carries_half_the_heat": 3.1}, "frequency_below_which_heat_is_carried_cm-1": {"50%": 35, "90%": 109}, "percent_of_heat_by_frequency_cm-1": {"0 to 20": 26, "20 to 40": 30, "40 to 60": 16, "60 to 80": 8, "80 to 100": 9, "100 to 120": 6, "120 to 140": 4, "over 140": 1}, "percent_of_heat_by_branch": {"1": 18, "2": 13, "3": 9, "4": 8, "5": 11, "6": 6, "7 to 36": 36}, "modes_that_carry_the_most_heat": [{"branch": 5, "at": "q = (1/15, 0, 0)", "equivalent_wavevectors": 6, "frequency_cm-1": 19, "speed_km_per_s": 3.0, "lifetime_ps": 21, "percent_of_heat": 3.3}, {"branch": 2, "at": "q = (1/15, 0, 0)", "equivalent_wavevectors": 6, "frequency_cm-1": 11, "speed_km_per_s": 2.0, "lifetime_ps": 43, "percent_of_heat": 3.3}, {"branch": 1, "at": "q = (1/15, 0, 1/3)", "equivalent_wavevectors": 6, "frequency_cm-1": 10, "speed_km_per_s": 1.2, "lifetime_ps": 110, "percent_of_heat": 2.4}, {"branch": 5, "at": "q = (0, 1/15, 1/3)", "equivalent_wavevectors": 6, "frequency_cm-1": 21, "speed_km_per_s": 2.4, "lifetime_ps": 26, "percent_of_heat": 2.3}, {"branch": 3, "at": "q = (0, 0, 1/3)", "equivalent_wavevectors": 2, "frequency_cm-1": 11, "speed_km_per_s": 2.2, "lifetime_ps": 92, "percent_of_heat": 2.3}, {"branch": 1, "at": "q = (1/15, 0, 0)", "equivalent_wavevectors": 6, "frequency_cm-1": 11, "speed_km_per_s": 1.9, "lifetime_ps": 33, "percent_of_heat": 2.1}, {"branch": 1, "at": "q = (0, 1/15, 1/3)", "equivalent_wavevectors": 6, "frequency_cm-1": 13, "speed_km_per_s": 2.0, "lifetime_ps": 31, "percent_of_heat": 1.8}, {"branch": 2, "at": "q = (1/15, 0, 1/3)", "equivalent_wavevectors": 6, "frequency_cm-1": 10, "speed_km_per_s": 1.3, "lifetime_ps": 65, "percent_of_heat": 1.6}], "heat_capacity_weighted_anharmonic_linewidth_percent_of_frequency": 3.5, "cubic_forces_at_classical_thermal_displacements_percent_of_harmonic": 21, "four_phonon_percent_of_heat_carrying_phonons_scattering": 10, "tunnelling_percent_of_conductivity": 19}, "structure": {"cell": {"a": 4.316, "c": 24.254}, "sites": [["Sn", "1a", 0, 0, 0], ["Sb", "2d", "1/3", "2/3", 0.1598], ["Sb", "2d", "1/3", "2/3", 0.4191], ["Te", "1b", 0, 0, 0.5], ["Te", "2c", 0, 0, 0.2286], ["Te", "2d", "1/3", "2/3", 0.6505], ["Te", "2d", "1/3", "2/3", 0.9221]], "relaxed_in": "r²SCAN+rVV10", "starting_structure": "a calculated one from the Alexandria database"}, "ground_state": {"method": "r²SCAN+rVV10", "program": "dft", "energy_above_hull_meV_per_atom": 0, "magnetic_order": "none"}, "notes_on_the_results": {"notes": ["The force constants were fitted to the forces in 90 randomly displaced supercells, without the long-range forces of Born charges, which couldn't be calculated.", "The lowest value by direction isn't settled, since much of it is tunnelling between modes, which this method overestimates across weakly bound layers or chains. So only the highest counts as a value.", "The conductivity would be 11% higher without four-phonon scattering, and 1% lower in the relaxation-time approximation.", "Our own correction for the longest sound waves, which phono3py's mesh samples poorly, gives 7% of the conductivity.", "The grains' walls are taken to scatter every phonon. The conductivity in grains includes 0.23 W/(m K) of tunnelling, which was calculated again with the walls' scattering added to the modes' widths.", "Tunnelling isn't calculated again for the mean values without four-phonon scattering and with one isotope of each element, but is held at 0.23 W/(m K).", "By the fitted force constants, the lowest optical mode at Γ is 15 cm⁻¹, moving the atoms mostly perpendicular to c, with 47% of its kinetic energy on Te (19% on Te3 and 10% on Te4) and 45% on Sb (30% on Sb2 and 15% on Sb1); and the lowest mode of the waves that double the cell, at A, is 10 cm⁻¹, moving the atoms mostly perpendicular to c, with 52% of its kinetic energy on Te (27% on Te4 and 25% on Te2), 32% on Sb (32% on Sb1) and 16% on Sn. Under 40 cm⁻¹ the fit can be off by tens of cm⁻¹, and can hide a weak instability. A mode can be low because its atoms are heavy, so these shares needn't show which atom is held most loosely.", "A separate calculation of its harmonic spectrum, by frozen waves, found no imaginary mode at its own wavevectors.", "The remaining notes are on the crystal's structure and ground state.", "Learned potentials relaxed some other structures of this formula and put them higher, and DFT didn't calculate them, so one may still be lower."]}, "run_times": {"this_property": ["Drawing of randomly displaced supercells: 1 s on 4 vCPUs (AMD EPYC).", "r²SCAN+rVV10 single point, 94 runs: from 11 s (36 atoms, 12 k-points) to 72 s (60 atoms, 12 k-points) on 16 vCPUs, summing to 47 min.", "phono3py and FourPhonon, phonon Boltzmann transport with three-phonon scattering and randomly sampled four-phonon processes, after a fit of force constants to given forces (12 atoms, 675 three-phonon q-points): 3.1 min on 16 vCPUs (Intel Xeon).", "Together these used 13 vCPU-hours."]}}